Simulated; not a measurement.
{"material": "Pm-3m YZn(100) on P6₃/mmc Mg(0001)", "family": "joints between two conductors", "design": {"substrate": "Mg", "film": "YZn", "fit": 1}, "method": "One abrupt interface between two stoichiometric slabs in vacuum, at 0 K, with the film strained to the substrate. Indices are on the axes of each space group's standard setting. Each crystal was relaxed beforehand in r²SCAN+rVV10 in VASP. The learned potential PET-MAD ranked its faces and endings, and with D3 chose the arrangement, and but for magnetic metals and some other magnets set the film's thinning and inner displacements and each slab's far face, which DFT holds as they are. r²SCAN+rVV10 in our DFT code (PAW, 480 eV, dipole correction) relaxed up to 6 Å on each side of the interface, and the same atoms of each slab alone, for up to three pairs of endings. The values are those of the pair with the highest work of separation less the cost of its two cuts, which is the potential's less what the bare slabs gain in DFT.", "check_against_measurements": {"summary": "The works were compared with published values for 30 pairs. The 6 pairs of solid elements, whose values rest on estimated surface energies, were 0.27 J/m² off (root mean square), but the 24 of a metal on a carbide, nitride or boride, mostly measured as liquid drops and then raised by 28% (the median by which the solid metals' calculated surface energies exceed their liquids' measured surface tensions), were 1.3 J/m² too high on average, and their differences hardly beat predicting none (1.15 against 1.26 J/m²). The work functions of 41 faces, nearly all of elements, were 0.31 eV off, and 0.11 eV too low on average. Works between other compounds, and the distance, are unchecked. About a fifth of the library was added after this comparison: most of its magnets, ordered alloys and semimetals, every crystal of over 24 atoms, and those with Pr, Nd or a noble gas.", "properties": {"work of separation": {"bar": "missed, with an error in a change of 1.18 J/m², against a bar of 0.45 and 1.44 for predicting no change", "least_change_taken_as_resolved": "1.45 J/m²"}, "contact potential": {"bar": "missed, with an error in a change of 0.41 eV, against a bar of 0.30 and 0.82 for predicting no change", "least_change_taken_as_resolved": "0.45 eV"}}}, "warnings": ["Nothing tests how far the two crystals would react in time, or whether this interface could be grown. Other faces, endings or oxygen contents can give very different values."], "substrate": {"formula": "Mg", "space_group": "P6_3/mmc", "lattice_lengths_A": [3.142, 3.142, 5.236], "face": "(0001)", "cells_in_the_ending": 1, "outer_planes_before_relaxing": "Mg, Mg at 2.6 Å", "bare_work_function_eV": 3.85}, "film": {"formula": "YZn", "space_group": "Pm-3m", "lattice_lengths_A": [3.553, 3.553, 3.553], "face": "(100)", "cells_in_the_ending": 1, "outer_planes_before_relaxing": "Zn, Y at 1.8 Å", "on_the_relaxed_bare_face": "each element's outermost atom lies at a depth of 0.0 Å for Zn and 1.7 Å for Y", "note": "The lattice lengths are the unstrained crystal's, and the bare levels the strained film's.", "bare_work_function_eV": 4.34}, "fit": "10 cells of YZn(100) on 15 of Mg(0001), with [03-1] along [7-5-20], in 128.2 Å² and 155 atoms; the film is strained by +2.7% and −1.1% in the plane and −0.7% along its normal", "values": {"work_of_separation_J_per_m2": 1.89, "shortest_distance_across_A": 2.55, "contact_potential_eV": 0.5}, "standard_errors": {}, "definitions": {"work_of_separation_J_per_m2": "The energy to part the interface into two relaxed slabs, with the film still strained.", "shortest_distance_across_A": "The shortest distance between an atom of the substrate and one of the film.", "contact_potential_eV": "The film's work function less the substrate's, on the bare faces that join."}, "search": ["the learned potential PET-MAD, with D3's dispersion, relaxed 32 placings of 2 pairs of endings, and has a work of separation of 1.93 J/m² for this one", "Mg ends, before relaxing and in one cell of its face, in Mg, Mg at 2.6 Å", "YZn ends, before relaxing and in one cell of its face, in Zn, Y at 1.8 Å"], "other_endings": ["in the same DFT with YZn ending in Y, Zn at 1.8 Å, which ranks 0.27 J/m² behind: contact potential −0.69 eV and work of separation 1.63 J/m², with a bare work function of 3.16 eV for YZn and Y–Mg nearest across (its joined cell's furthest atom, of Mg, moved 0.46 Å)"], "bonding": "shortest distance across 2.55 Å (Zn–Mg, the film's atom first); contacts within 1.17 times their covalent radii and 0.7 Å of both atoms' shortest: Zn–Mg 21.8 per nm² at 2.55–3.08 Å", "structure": {"cell_A": [[-3.142, 10.883, 0.0], [-10.996, -2.721, 0.0], [0.0, 0.0, 38.4]], "symbols": "Mg Mg Mg Mg Mg Mg Mg Mg Mg Mg Mg Mg Mg Mg Mg Mg Mg Mg Mg Mg Mg Mg Mg Mg Mg Mg Mg Mg Mg Mg Mg Mg Mg Mg Mg Mg Mg Mg Mg Mg Mg Mg Mg Mg Mg Mg Mg Mg Mg Mg Mg Mg Mg Mg Mg Mg Mg Mg Mg Mg Mg Mg Mg Mg Mg Mg Mg Mg Mg Mg Mg Mg Mg Mg Mg Y Zn Y Zn Y Zn Y Zn Y Zn Y Zn Y Zn Y Zn Y Zn Y Zn Y Zn Y Zn Y Zn Y Zn Y Zn Y Zn Y Zn Y Zn Y Zn Y Zn Y Zn Y Zn Y Zn Y Zn Y Zn Y Zn Y Zn Y Zn Y Zn Y Zn Y Zn Y Zn Y Zn Y Zn Y Zn Y Zn Y Zn Y Zn Y Zn Y Zn", "substrate_atoms": 75, "positions_from_the_learned_potential_A": [[-7.85, 0.91, 7.03], [-9.42, 1.81, 9.65], [-7.85, 0.91, 12.24], [-9.43, 1.81, 14.92], [-7.66, 0.99, 17.45], [-9.43, 3.63, 7.03], [-10.99, 4.53, 9.65], [-9.43, 3.63, 12.24], [-11.03, 4.51, 14.87], [-9.33, 3.69, 17.49], [-11.0, 6.35, 7.03], [-12.57, 7.25, 9.65], [-11.0, 6.35, 12.24], [-12.55, 7.27, 14.82], [-10.94, 6.28, 17.37], [-4.71, 0.91, 7.03], [-6.28, 1.81, 9.65], [-4.71, 0.91, 12.24], [-6.29, 1.81, 14.76], [-4.65, 0.88, 17.13], [-6.28, 3.63, 7.03], [-7.85, 4.53, 9.65], [-6.28, 3.63, 12.24], [-7.9, 4.55, 14.81], [-6.38, 3.62, 17.28], [-7.85, 6.35, 7.03], [-9.42, 7.25, 9.65], [-7.85, 6.35, 12.24], [-9.46, 7.28, 14.78], [-7.98, 6.52, 17.29], [-9.43, 9.07, 7.03], [-7.85, -0.91, 9.65], [-9.43, 9.07, 12.24], [-7.83, -0.88, 14.86], [-9.17, 9.26, 17.31], [-1.57, 0.91, 7.03], [-3.14, 1.81, 9.65], [-1.57, 0.91, 12.24], [-3.09, 1.83, 14.76], [-1.74, 0.84, 17.47], [-3.14, 3.63, 7.03], [-4.71, 4.53, 9.65], [-3.14, 3.63, 12.24], [-4.72, 4.49, 14.76], [-3.37, 3.49, 17.43], [-4.71, 6.35, 7.03], [-6.28, 7.25, 9.65], [-4.71, 6.35, 12.24], [-6.31, 7.24, 14.75], [-4.93, 6.09, 17.26], [-6.28, 9.07, 7.03], [-4.71, -0.91, 9.65], [-6.28, 9.07, 12.24], [-4.66, -0.93, 14.73], [-6.04, 8.83, 17.32], [-9.43, -1.81, 7.03], [-10.99, -0.91, 9.65], [-9.43, -1.81, 12.24], [-10.96, -0.92, 14.97], [-9.16, -1.91, 17.59], [-11.0, 0.91, 7.03], [-1.57, 4.53, 9.65], [-11.0, 0.91, 12.24], [-1.57, 4.54, 14.96], [-10.99, 0.88, 17.69], [-12.57, 3.63, 7.03], [-3.14, 7.25, 9.65], [-12.57, 3.63, 12.24], [-3.18, 7.26, 14.86], [-12.76, 3.72, 17.63], [-3.14, 9.07, 7.03], [-4.71, 9.98, 9.65], [-3.14, 9.07, 12.24], [-4.7, 10.0, 14.79], [-3.13, 9.24, 17.33], [-3.0, 1.64, 31.37], [-0.49, 1.1, 29.75], [-3.0, 1.65, 27.93], [-0.49, 1.11, 26.18], [-3.0, 1.65, 24.41], [-0.54, 1.07, 22.74], [-2.96, 1.78, 20.75], [-11.12, -1.41, 19.44], [-11.02, 0.83, 31.37], [-8.5, 0.29, 29.75], [-11.01, 0.83, 27.93], [-8.5, 0.29, 26.18], [-11.02, 0.83, 24.41], [-8.42, 0.29, 22.69], [-11.02, 0.82, 21.24], [-8.9, 0.05, 19.5], [-8.03, 2.73, 31.37], [-5.52, 2.19, 29.75], [-8.03, 2.74, 27.93], [-5.52, 2.19, 26.18], [-8.03, 2.74, 24.41], [-5.49, 2.22, 22.55], [-8.02, 2.62, 20.76], [-5.48, 2.12, 19.3], [-4.1, 9.54, 31.37], [-12.59, 6.27, 29.75], [-4.1, 9.54, 27.93], [-12.59, 6.28, 26.18], [-4.1, 9.54, 24.41], [-12.6, 6.29, 22.8], [-4.24, 9.75, 20.78], [-12.6, 6.23, 19.46], [-8.97, -2.16, 31.37], [-9.6, 8.18, 29.75], [-8.97, -2.16, 27.93], [-9.6, 8.18, 26.18], [-8.97, -2.16, 24.41], [-9.46, 8.12, 22.62], [-12.08, 8.57, 21.12], [-9.89, 7.92, 19.33], [-5.99, -0.26, 31.37], [-3.47, -0.8, 29.75], [-5.99, -0.26, 27.93], [-3.48, -0.8, 26.18], [-5.99, -0.25, 24.41], [-3.56, -0.78, 22.59], [-6.11, -0.34, 20.75], [-3.69, -0.52, 19.22], [-2.06, 6.54, 31.37], [-10.54, 3.28, 29.75], [-2.06, 6.55, 27.93], [-10.54, 3.28, 26.18], [-2.06, 6.55, 24.41], [-10.47, 3.3, 22.74], [-2.09, 6.67, 21.18], [-10.85, 3.08, 19.52], [-10.07, 5.73, 31.37], [-7.56, 5.19, 29.75], [-10.07, 5.73, 27.93], [-7.56, 5.19, 26.18], [-10.07, 5.73, 24.41], [-7.44, 5.19, 22.56], [-9.98, 5.56, 20.86], [-7.5, 5.02, 19.31], [-7.09, 7.63, 31.37], [-4.57, 7.09, 29.75], [-7.09, 7.63, 27.93], [-4.58, 7.09, 26.18], [-7.09, 7.64, 24.41], [-4.7, 7.14, 22.62], [-7.04, 7.66, 20.56], [-4.05, 7.41, 19.24], [-5.05, 4.64, 31.37], [-2.53, 4.1, 29.75], [-5.05, 4.64, 27.93], [-2.53, 4.1, 26.18], [-5.05, 4.64, 24.41], [-2.64, 4.1, 22.69], [-4.93, 4.73, 20.61], [-2.1, 4.39, 19.47]], "relaxed_positions_A": [[-7.85, 0.91, 7.03], [-9.42, 1.81, 9.65], [-7.85, 0.91, 12.24], [-9.42, 1.81, 14.89], [-7.67, 1.0, 17.43], [-9.43, 3.63, 7.03], [-10.99, 4.53, 9.65], [-9.43, 3.63, 12.24], [-11.02, 4.52, 14.85], [-9.34, 3.69, 17.45], [-11.0, 6.35, 7.03], [-12.57, 7.25, 9.65], [-11.0, 6.35, 12.24], [-12.56, 7.28, 14.81], [-10.95, 6.3, 17.35], [-4.71, 0.91, 7.03], [-6.28, 1.81, 9.65], [-4.71, 0.91, 12.24], [-6.29, 1.8, 14.74], [-4.64, 0.88, 17.11], [-6.28, 3.63, 7.03], [-7.85, 4.53, 9.65], [-6.28, 3.63, 12.24], [-7.89, 4.55, 14.79], [-6.37, 3.63, 17.27], [-7.85, 6.35, 7.03], [-9.42, 7.25, 9.65], [-7.85, 6.35, 12.24], [-9.47, 7.28, 14.77], [-7.98, 6.54, 17.28], [-9.43, 9.07, 7.03], [-7.85, -0.91, 9.65], [-9.43, 9.07, 12.24], [-7.83, -0.89, 14.85], [-9.17, 9.27, 17.3], [-1.57, 0.91, 7.03], [-3.14, 1.81, 9.65], [-1.57, 0.91, 12.24], [-3.09, 1.83, 14.75], [-1.73, 0.83, 17.43], [-3.14, 3.63, 7.03], [-4.71, 4.53, 9.65], [-3.14, 3.63, 12.24], [-4.72, 4.49, 14.74], [-3.36, 3.5, 17.39], [-4.71, 6.35, 7.03], [-6.28, 7.25, 9.65], [-4.71, 6.35, 12.24], [-6.32, 7.24, 14.73], [-4.93, 6.11, 17.23], [-6.28, 9.07, 7.03], [-4.71, -0.91, 9.65], [-6.28, 9.07, 12.24], [-4.66, -0.93, 14.72], [-6.04, 8.84, 17.3], [-9.43, -1.81, 7.03], [-10.99, -0.91, 9.65], [-9.43, -1.81, 12.24], [-10.96, -0.91, 14.95], [-9.17, -1.9, 17.6], [-11.0, 0.91, 7.03], [-1.57, 4.53, 9.65], [-11.0, 0.91, 12.24], [-1.58, 4.54, 14.95], [-10.99, 0.88, 17.71], [-12.57, 3.63, 7.03], [-3.14, 7.25, 9.65], [-12.57, 3.63, 12.24], [-3.18, 7.25, 14.86], [-12.74, 3.72, 17.64], [-3.14, 9.07, 7.03], [-4.71, 9.98, 9.65], [-3.14, 9.07, 12.24], [-4.69, 9.99, 14.77], [-3.13, 9.22, 17.33], [-3.0, 1.64, 31.43], [-0.48, 1.1, 29.81], [-3.0, 1.65, 27.99], [-0.48, 1.1, 26.24], [-3.0, 1.65, 24.47], [-0.54, 1.06, 22.8], [-2.96, 1.78, 20.78], [-11.14, -1.41, 19.44], [-11.01, 0.83, 31.43], [-8.49, 0.29, 29.81], [-11.01, 0.83, 27.99], [-8.5, 0.29, 26.24], [-11.01, 0.83, 24.47], [-8.44, 0.29, 22.77], [-11.02, 0.82, 21.26], [-8.88, 0.07, 19.51], [-8.02, 2.73, 31.43], [-5.51, 2.19, 29.81], [-8.02, 2.74, 27.99], [-5.51, 2.19, 26.24], [-8.02, 2.74, 24.47], [-5.49, 2.22, 22.62], [-8.03, 2.63, 20.82], [-5.5, 2.11, 19.31], [-4.1, 9.53, 31.43], [-12.58, 6.27, 29.81], [-4.1, 9.54, 27.99], [-12.58, 6.27, 26.24], [-4.1, 9.54, 24.47], [-12.6, 6.29, 22.85], [-4.22, 9.73, 20.81], [-12.58, 6.24, 19.49], [-8.97, -2.17, 31.43], [-9.59, 8.18, 29.81], [-8.97, -2.16, 27.99], [-9.6, 8.18, 26.24], [-8.97, -2.16, 24.47], [-9.46, 8.14, 22.69], [-12.09, 8.6, 21.16], [-9.91, 7.93, 19.34], [-5.98, -0.26, 31.43], [-3.47, -0.8, 29.81], [-5.98, -0.26, 27.99], [-3.47, -0.8, 26.24], [-5.98, -0.26, 24.47], [-3.56, -0.8, 22.64], [-6.11, -0.33, 20.81], [-3.71, -0.52, 19.24], [-2.05, 6.54, 31.43], [-10.54, 3.28, 29.81], [-2.05, 6.54, 27.99], [-10.54, 3.28, 26.24], [-2.06, 6.55, 24.47], [-10.47, 3.29, 22.81], [-2.06, 6.65, 21.22], [-10.81, 3.09, 19.53], [-10.07, 5.72, 31.43], [-7.55, 5.18, 29.81], [-10.07, 5.73, 27.99], [-7.55, 5.19, 26.24], [-10.07, 5.73, 24.47], [-7.44, 5.2, 22.61], [-9.99, 5.58, 20.93], [-7.54, 5.0, 19.31], [-7.08, 7.63, 31.43], [-4.57, 7.09, 29.81], [-7.08, 7.63, 27.99], [-4.57, 7.09, 26.24], [-7.08, 7.63, 24.47], [-4.7, 7.12, 22.67], [-7.05, 7.66, 20.57], [-4.03, 7.37, 19.26], [-5.04, 4.64, 31.43], [-2.53, 4.1, 29.81], [-5.04, 4.64, 27.99], [-2.53, 4.1, 26.24], [-5.04, 4.64, 24.47], [-2.64, 4.09, 22.75], [-4.93, 4.73, 20.65], [-2.11, 4.38, 19.46]], "largest_force_eV_per_A": 0.031}, "run_times": ["structure search with the learned potential PET-MAD and D3 (155 atoms): 167 s on 16 vCPUs (AMD EPYC).", "r²SCAN+rVV10 relaxation of a slab in our DFT code, 5 runs (75 to 155 atoms): 52 to 629 s each on 16 vCPUs (Intel Xeon).", "r²SCAN+rVV10 single point of a slab in our DFT code, 5 runs (75 to 155 atoms): 90 to 754 s each on 16 vCPUs (AMD EPYC, Intel Xeon)."]}